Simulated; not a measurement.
{"formula": "C3H2CuN7", "space_group": "P2_1/c", "property": "orbital make-up of the electronic states", "method": {"name": "r²SCAN+rVV10, with Löwdin's projections of the states", "program": "our DFT code", "known_error": "In our tests on 61 crystals, our DFT code and VASP agreed within 0.05 eV on a centre and 1 point on a share nine times in ten, but another choice of orbitals often changes a share by 10 to 60% of itself, and typically moves a centre by 0.1 eV, or by 0.3 for an early metal's d and 0.7 for a metal's p."}, "notes": ["Our DFT code projects the states on free atoms' orbitals, made orthogonal by Löwdin's method, and our own script averages over energy, so counts and shares are approximate.", "A shell's centre is the mean energy of the middle 80% of its filled states, over all its element's atoms, and its marks are the means around their 10% and 90% points. Its count includes its share of the bonds, so a formally empty shell has one too.", "Energies are from the valence-band top, and states are counted down to −12 eV. A shell may have gaps between its marks, so its centre is a mean and needn't be a level. Weight in a distant band can pull a mark far out, and the centre too.", "The shares of the highest filled and the lowest empty state are means over any states that are degenerate with them. Those within 0.3 eV can differ, since a flatter band nearby can outweigh that state.", "The rest of the states lies in shells that aren't named, such as most elements' outer s, or in no orbital, as between the atoms. Most metals' empty p shells aren't projected on, so their neighbours' counts and shares take in part of that weight.", "The remaining notes are on the crystal's structure and ground state.", "The gap in r²SCAN+rVV10 is typically 20 to 30% too narrow, by our tests."], "caution": "Some of these results are doubtful; see the notes after them.", "values": {"filled_shells": {"Cu 3d": {"electrons_per_atom": 9.7, "centre_eV": -0.76, "lower_mark_eV": -3.2, "upper_mark_eV": -0.1}, "C 2p": {"electrons_per_atom": 2.0, "centre_eV": -6.42, "lower_mark_eV": -10.2, "upper_mark_eV": -2.8}, "N 2p": {"electrons_per_atom": 3.1, "centre_eV": -5.67, "lower_mark_eV": -10.0, "upper_mark_eV": -2.8}, "H 1s": {"electrons_per_atom": 0.5, "centre_eV": -8.59, "lower_mark_eV": -10.9, "upper_mark_eV": -6.1}}, "shares_within_0.3_eV_of_the_valence_band_top_percent": {"Cu 3d": 77, "N 2p": 14, "C 2p": 3, "the rest": 6}, "shares_within_0.3_eV_of_the_conduction_band_bottom_percent": {"N 2p": 63, "C 2p": 27, "Cu 3d": 4, "the rest": 6}, "shares_of_the_highest_filled_state_percent": {"Cu 3d": 76, "N 2p": 13, "C 2p": 3, "the rest": 8}, "shares_of_the_lowest_empty_state_percent": {"N 2p": 63, "C 2p": 22, "Cu 3d": 6, "the rest": 8}}, "structure": {"cell": {"a": 8.326, "b": 9.816, "c": 6.521, "beta": 106.11}, "sites": [["Cu", "4e", 0.0905, 0.1679, 0.0682], ["C", "4e", 0.2016, 0.5002, 0.9769], ["C", "4e", 0.3241, 0.094, 0.6015], ["C", "4e", 0.4454, 0.6639, 0.6997], ["N", "4e", 0.0248, 0.5995, 0.723], ["N", "4e", 0.0581, 0.6789, 0.8938], ["N", "4e", 0.1144, 0.0154, 0.2717], ["N", "4e", 0.1701, 0.6196, 0.0547], ["N", "4e", 0.3066, 0.2289, 0.6039], ["N", "4e", 0.4567, 0.2287, 0.2294], ["N", "4e", 0.4745, 0.05, 0.7239], ["H", "4e", 0.3196, 0.6717, 0.5968], ["H", "4e", 0.4817, 0.1239, 0.2507]], "relaxed_in": "r²SCAN+rVV10", "starting_structure": "a measured one from the Crystallography Open Database"}, "ground_state": {"method": "r²SCAN+rVV10", "program": "our DFT code", "energy_above_hull_meV_per_atom": 245, "magnetic_order": "none"}, "notes_on_the_results": {"notes": ["What a shell has below the lowest energy that is counted, as in the 2s bands of N, O and F, is left out, so its count can be short. That limit may run through a band here, so the marks and centres of C 2p, N 2p and H 1s may depend on it.", "The remaining notes are on the crystal's structure and ground state.", "Its volume ends 6% smaller than in the measured structure from which it began. The calculation leaves out thermal and zero-point expansion."]}, "run_times": {"this_property": ["Our DFT code, r²SCAN+rVV10 single point with density of states (52 atoms, 48 k-points, 378-point k-mesh for the density of states): 1.9 min on 16 vCPUs (AMD EPYC)."]}}